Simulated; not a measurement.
{"defect": "F in place of O", "place": "10.0 Å from the electrode's outer plane at interface 1, in the monoclinic HfO₂", "stack": "monoclinic HfO₂(010) between TiN(001) electrodes with 3.7 more O per nm²", "series": ["F in place of O, in a stack of monoclinic HfO₂(010) between TiN(001) electrodes with 3.7 more O per nm², by its depth", "Impurities in place of O in the middle of the oxide, in a stack of monoclinic HfO₂(010) between TiN(001) electrodes with 3.7 more O per nm², by the element", "F in place of O in the middle of the oxide, for monoclinic HfO₂ between electrodes, by the electrode"], "model": "The clean cell has 296 atoms and an area of 107 Å², with sides of 10.6 and 10.7 Å. It repeats the electrode and the oxide with no vacuum, so it's a shorted capacitor with two interfaces, whose outer planes of metal are 21.8 Å apart. The electrode is 5 atomic planes of rock-salt TiN(001). It's strained by +2.5% and −3.0% in the plane, to fit the oxide, which has r²SCAN's lattice. The oxide has 4 O atoms beyond its formula for each interface. From interface 1 to 2, its planes of 8 cations have 12, 16, 16, 16, 16, 16, 16 and 12 O atoms before, between and after them. The learned potential PET-MAD annealed its faces from 2200 K, with springs that kept the electrode whole and the layers from mixing. r²SCAN took the lowest of 3 such stacks, tried 14 local disturbances on it (none of the last round lowered it by over 0.06 eV), and relaxed its atoms and period. It is one model, and a real interface has many structures. ", "method": "Plane-wave PAW DFT, with waves that fade out about a cutoff of 510 eV and end at 561, a shifted 2×2×1 k-mesh and 0.2 eV of Gaussian smearing, extrapolated to none. The meta-GGA r²SCAN and the screened hybrid HSE06 each relaxed all the atoms, and the meta-GGA LAK is a single point on r²SCAN's structures. Each functional's last run had a search for lower electronic states, and a free spin unless a note says otherwise. A hybrid gives the oxide the widest gap of these, and is the least suited to the metal. The learned potential PET-MAD relaxed 13 starts at this site. r²SCAN relaxed 1 of the resulting forms, and then the lowest with its ions moved as for a higher and a lower charge. HSE06 began from r²SCAN's lowest, from any near rival of another charge, and with those moves if a level lay near the Fermi level. Before r²SCAN's lowest form was chosen, another learned potential relaxed 64 distortions of the best so far, which gave no new form to try. The lattice is the clean stack's. Every formation energy includes r²SCAN's step to a 4×4×1 mesh, which is −0.02 eV. The oxide's band edges are its bulk's in the same functional, lined up by the potential at its inner atoms. The cell is neutral, so any charge on the defect comes from the electrodes, whose Fermi level sets it. Every value is for this cell's 9.4 × 10¹³ defects per cm², with no correction to a lone defect. Inside the oxide that density favours smaller charges, lowers a positive defect's levels and raises a negative one's. No value has vibrations or temperature.", "known_errors": "Against 10 measured barriers for electrons, in stacks with stoichiometric interfaces, HSE06 was 1.34 eV off on average (42% of their size), mostly too low. That failed our check, as it did no better between like cases than predicting no change. Against 8 measured barriers for electrons, in stacks with oxidised interfaces, HSE06 was 0.80 eV off on average (25% of their size), mostly too low. That failed our check, as it did no better between like cases than predicting no change. A defect's shift of the barrier had the measured sign in 9 of 9 cases in HSE06, as a median over sites, though 7 of those medians were under 0.1 eV. No formation energy or size of a shift was checked. Where this model's barriers differ from a real gate's, a defect inside the oxide can take another charge there, and its energy differs by about its charge times that. In r²SCAN, doubling the cell's area (at one k-point) lowered the formation energies of charged defects inside the oxide by 0.07 to 0.21 eV in HfO₂ (four cases, averaging 3.5% of their mean size) and by 0.4 to 0.5 eV in SiO₂ (three, 23%). It moved two in amorphous Al₂O₃ by −0.1 and +0.7 eV, the second of which had rebuilt the small cell's glass, and two at an interface by up to 0.06 eV. A harder search, from other random starts, agreed within 0.02 eV in 22 of 23 sampled cases, and lowered one O vacancy in a glass by 1.4 eV (23%). Both used only PET-MAD. Further starts from another learned potential lowered 5 of 50 cases by over 0.1 eV, by a median of 0.4 eV (19%) and up to 4.8, and the method says whether this case had those. No search annealed, so a lower form can still be missed, above all in a glass.", "notes": ["In HSE06 and r²SCAN the bonding also changed over 5 Å from the defect (N21–Hf278, N116–Hf130, Hf130–O149 and O258–Hf278), which is particular to this model, and the bands' shifts include that dipole."], "conventions": "A formation energy exchanges atoms with F₂ molecules and O₂ molecules. Edges and peaks count from the Fermi level, and the near atoms' places from the defect, with z rising through the oxide from interface 1 to 2. The barrier runs from the Fermi level to the oxide's conduction edge, and HSE06's is for its own relaxed stack. The bands' shift fades towards a far electrode because the two are shorted. A peak is one in the density of Kohn–Sham states on the oxide's atoms near the defect, between −5 and +2.8 eV, and isn't a charge transition level. An orbital of both spins that lay wholly on those atoms would count as two states. The defect's charge state counts from the clean site, and is inferred from the count of electrons, the spin and the electrode's gain of Bader electrons, where those agree. Other charge states are given if they were found within 0.7 eV in r²SCAN, or 0.35 in HSE06. The electrode's gain is a tenth to four fifths of the charge, since the oxide's polarisation offsets part of it, and its outer layer can take part.", "the_site_in_the_clean_stack_in_r²SCAN": [{"atom": "O198", "bonds_angstrom": ["Hf 2.03", "Hf 2.06", "Hf 2.13"], "bader_charge": -1.34}], "formation_energy_eV": {"HSE06": 0.08, "LAK": -0.16, "r²SCAN": -0.15}, "inferred_charge_state": {"HSE06": "+1", "LAK": "+1", "r²SCAN": "+1"}, "electron_barrier_of_the_clean_interface_eV": {"HSE06": 1.87, "LAK": 1.81, "r²SCAN": 1.71}, "agreement_of_the_functionals": {"formation_energy": "opposite signs, with a spread of 0.24 eV"}, "relaxed_structure": {"HSE06": {"bonds_angstrom": {"F297": {"Hf206": 2.16, "Hf182": 2.2, "Hf202": 2.29}}, "new_bonds_between_host_atoms_angstrom": {"N21–Hf278": 2.62, "N116–Hf130": 2.59}, "broken_bonds_angstrom": {"Hf130–O149": 3.1, "O258–Hf278": 3.08}, "largest_move_of_a_host_atom_angstrom": {"within 5 Å": 0.17, "beyond": 0.37}, "near_atoms_angstrom": {"F297": [0.0, 0.0, 0.0], "Hf206": [0.0, 1.78, 1.23], "Hf182": [0.98, -1.21, -1.56], "Hf202": [-1.81, -1.16, 0.77], "O192": [-0.51, -2.39, -0.42], "O210": [-1.68, 0.61, 1.82], "O186": [2.55, -0.08, -0.71], "O185": [-2.63, -0.09, -0.74], "O222": [0.95, 0.6, 2.57], "O174": [0.92, 0.55, -2.59], "O194": [1.26, 2.54, -0.29], "O190": [-1.36, 2.52, -0.37], "O218": [-0.39, -1.98, 2.24], "O195": [2.12, -2.54, -0.35], "Hf177": [-2.62, 1.64, -1.87], "O170": [-0.34, -2.02, -2.99], "Hf178": [2.65, 1.63, -1.88]}}, "r²SCAN": {"bonds_angstrom": {"F297": {"Hf206": 2.16, "Hf182": 2.19, "Hf202": 2.28}}, "new_bonds_between_host_atoms_angstrom": {"N21–Hf278": 2.62, "N116–Hf130": 2.6}, "broken_bonds_angstrom": {"Hf130–O149": 3.12, "O258–Hf278": 3.1}, "largest_move_of_a_host_atom_angstrom": {"within 5 Å": 0.16, "beyond": 0.37}}}, "electrons": {"HSE06": {"oxide_edges_nearest_the_defect_in_the_clean_stack_eV": {"valence": -3.81, "conduction": 1.87}, "those_edges_as_the_layer_of_defects_shifts_them_eV": {"valence": -4.01, "conduction": 1.67}, "peaks_that_it_adds_in_that_gap": "none found", "bader_electrons_gained_by_the_electrode": 0.58, "bader_charges": {"F297": -0.82, "Hf206": 2.77, "Hf182": 2.79, "Hf202": 2.78}, "their_changes_from_the_clean_stack": {"Hf206": 0.0, "Hf182": 0.02, "Hf202": 0.0}, "spin_on_the_near_atoms_muB": 0.0, "shift_of_the_oxide's_bands_eV_by_distance_from_that_interface": {"4 Å": -0.04, "7 Å": -0.16, "11 Å": -0.19, "15 Å": -0.12, "18 Å": -0.02}}, "LAK": {"oxide_edges_nearest_the_defect_in_the_clean_stack_eV": {"valence": -2.99, "conduction": 1.81}, "those_edges_as_the_layer_of_defects_shifts_them_eV": {"valence": -3.18, "conduction": 1.63}, "peaks_that_it_adds_in_that_gap": "none found", "bader_electrons_gained_by_the_electrode": 0.59, "bader_charges": {"F297": -0.82, "Hf206": 2.78, "Hf182": 2.79, "Hf202": 2.78}, "their_changes_from_the_clean_stack": {"Hf206": 0.0, "Hf182": 0.01, "Hf202": 0.0}, "spin_on_the_near_atoms_muB": 0.0, "shift_of_the_oxide's_bands_eV_by_distance_from_that_interface": {"4 Å": -0.04, "7 Å": -0.15, "11 Å": -0.17, "15 Å": -0.1, "18 Å": -0.01}}, "r²SCAN": {"oxide_edges_nearest_the_defect_in_the_clean_stack_eV": {"valence": -2.87, "conduction": 1.71}, "those_edges_as_the_layer_of_defects_shifts_them_eV": {"valence": -3.06, "conduction": 1.53}, "peaks_that_it_adds_in_that_gap": "none found", "bader_electrons_gained_by_the_electrode": 0.58, "bader_charges": {"F297": -0.81, "Hf206": 2.73, "Hf182": 2.74, "Hf202": 2.73}, "their_changes_from_the_clean_stack": {"Hf206": 0.0, "Hf182": 0.02, "Hf202": 0.0}, "spin_on_the_near_atoms_muB": 0.0, "shift_of_the_oxide's_bands_eV_by_distance_from_that_interface": {"4 Å": -0.04, "7 Å": -0.15, "11 Å": -0.17, "15 Å": -0.1, "18 Å": -0.01}}}, "run_times": ["search of the defect's forms with the learned potential PET-MAD (296 atoms): 149 s on 16 vCPUs (AMD EPYC).", "relaxation with r²SCAN, 2 runs (296 atoms): 136 to 321 s each on 16 vCPUs (AMD EPYC).", "single point with r²SCAN, 4 runs (296 atoms): 256 to 891 s each on 32 vCPUs (AMD EPYC).", "relaxation with r²SCAN (296 atoms): 38 s on one H200.", "relaxation with r²SCAN, 2 runs (296 atoms): 416 to 567 s each on 32 vCPUs (AMD EPYC).", "relaxations with a learned potential, and not DFT (296 atoms): 14 s on one shared H100.", "single point with HSE06 (296 atoms): 221 s on one H100.", "relaxation with HSE06, 2 runs (296 atoms): 43 to 61 s each on one H100.", "single point with HSE06, 2 runs (296 atoms): 195 to 245 s each on one H200.", "relaxation with HSE06 (296 atoms): 35 s on one H200.", "single point with LAK, 2 runs (296 atoms): 731 to 853 s each on 32 vCPUs (AMD EPYC)."]}